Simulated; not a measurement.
{"formula": "Hf2N2Se", "space_group": "Immm", "property": "spin–orbit splittings at the band edges", "method": {"name": "r²SCAN with spin–orbit coupling", "program": "dft", "known_error": "In our tests on 11 semiconductors with no atom heavier than tellurium, r²SCAN's split-off energies were typically 5% under the measured ones (in Carrier and Wei, arXiv:cond-mat/0403409), while its gaps are usually too narrow, and its spin splittings have had only one test against measurement (Sakano et al., arXiv:1205.3005)."}, "notes": ["The bands, and so the gap, were made self-consistent with spin–orbit coupling, with no atom moved.", "The crystal has an inversion, which with time reversal keeps every level twofold, so no band's spins are split.", "The remaining notes are on the crystal's structure and ground state.", "The gap in r²SCAN is typically 20 to 30% too narrow, by our tests."], "caution": "The crystal's structure or ground state is in some doubt; see the notes after the results.", "values": {"r²SCAN_gap_without_the_coupling_eV": 2.38, "r²SCAN_gap_with_the_coupling_eV": 2.35, "valence_top_at": "Γ", "conduction_bottom_at": "Γ", "valence_spin_splitting_meV": 0, "valence_spin_splitting_coefficient_α_eV_Å": 0, "conduction_spin_splitting_meV": 0, "conduction_spin_splitting_coefficient_α_eV_Å": 0}, "structure": {"cell": {"a": 3.573, "b": 4.117, "c": 11.883}, "sites": [["Hf", "4i", 0, 0, 0.1776], ["N", "4j", 0.5, 0, 0.2749], ["Se", "2b", 0, 0.5, 0.5]], "relaxed_in": "r²SCAN", "starting_structure": "a calculated one from the Alexandria database"}, "ground_state": {"method": "r²SCAN", "program": "dft", "energy_above_hull_meV_per_atom": 34, "magnetic_order": "none"}, "notes_on_the_results": {"notes": ["Without the coupling, neither edge is a threefold level that lies clear of the other bands, so no split-off energy is given.", "The remaining notes are on the crystal's structure and ground state.", "The crystal lies 34 meV per atom above another structure of this formula, one built by analogy with a form of Zr₂N₂Se, in space group P6_3/mmc."]}, "run_times": {"this_property": ["r²SCAN+SOC single point with band energies (5 atoms, 144 k-points, with a search for the band edges over many further k-points): 9 s on 16 vCPUs (AMD EPYC)."]}}